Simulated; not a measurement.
{"formula": "GdSbTe3", "space_group": "R3m", "property": "relaxed structure and formation energy", "method": {"name": "r²SCAN+rVV10", "program": "dft", "known_error": "On layered crystals in our tests, it missed measured formation enthalpies by 0.08 eV per atom and volumes by 1.9% on average. Its competing phases and elements may have used any of our builds. Put on one zero, their energies agreed within 0.13 meV per atom in nine of ten, but about one magnetic run in fifty ended in another state."}, "notes": ["A learned potential took the relaxation's first steps, and DFT finished it. No distortion of lower symmetry was looked for, except any that an order of spins or orbitals brings, so the crystal may be unstable against one.", "The values with spin–orbit coupling rest on a further run, with no atom moved and the spins started along c. All the others leave it out.", "The hull is built from a list of measured and predicted phases of these elements, in the same method. Most of those were relaxed by a learned potential and then loosely by DFT, which in a few left the potential's cell as it was.", "A label such as Te1 counts that element's sites, in the structure's order.", "Our list of phases has no other structure of this formula, so none was compared.", "Its gap is called direct or indirect in the zone of the magnetic cell, which is 4 times as large as the crystal's primitive cell and folds its bands.", "Without spin–orbit coupling, a narrow gap in r²SCAN+rVV10 of a compound of Sb, Te, Hg or Tl can be too wide as well as too narrow.", "With spin–orbit coupling a gap in r²SCAN+rVV10 is usually too narrow, so it needn't be nearer the real one than the gap without.", "r²SCAN+rVV10 can choose the wrong magnetic order, or give one to a crystal that really has none."], "caution": "Some of these results are doubtful; see the notes after them.", "structure": {"cell": {"a": 4.332, "c": 31.125}, "sites": [["Gd", "3a", 0, 0, 0], ["Sb", "3a", 0, 0, 0.2027], ["Te", "3a", 0, 0, 0.3872], ["Te", "3a", 0, 0, 0.6035], ["Te", "3a", 0, 0, 0.8172]], "relaxed_in": "r²SCAN+rVV10", "before_relaxation": {"source": "a calculated one, made by putting other elements into a structure from the Materials Project or the Crystallography Open Database and relaxing it with the learned potential PET-OMat", "space_group": "R3m", "cell": {"a": 4.374, "c": 31.849}, "sites": [["Gd", "3a", 0, 0, 0], ["Sb", "3a", 0, 0, 0.2051], ["Te", "3a", 0, 0, 0.3855], ["Te", "3a", 0, 0, 0.6037], ["Te", "3a", 0, 0, 0.8208]]}}, "values": {"formation_energy_eV_per_atom": -0.852, "energy_above_hull_meV_per_atom": 36, "cohesive_energy_eV_per_atom": 3.77, "band_gap_eV": 0.92, "gap_is_direct": true, "least_direct_gap_eV": 0.92, "density_g_per_cm3": 6.52, "volume_Å3_per_atom": 33.72, "magnetic_order": "antiferromagnetic", "kind_of_order_is_decided_in_this_method": false, "net_moment_μB_per_formula_unit": 0.0, "formation_energy_with_spin_orbit_eV_per_atom": -0.845, "band_gap_with_spin_orbit_eV": 0.42, "dimensions_of_bonding": 2, "is_polar": true, "nearest_neighbours_Å": {"Sb–Te": 2.98, "Gd–Te": 3.01}, "neighbours": {"Gd": "6 Te (3 at 3.01 and 3 at 3.18 Å) [GdTe₆ octahedron, angles 86 to 92°]", "Sb": "6 Te (3 at 2.98 and 3 at 3.27 Å) [SbTe₆ octahedron, angles 83 to 93°]", "Te1": "3 Gd at 3.01 Å", "Te2": "3 Gd at 3.18 Å and 3 Sb at 3.27 Å", "Te3": "3 Sb at 2.98 Å"}, "lowest_mixture_of_other_formulas": [{"formula": "Gd2Te3", "space_group": "Pnma", "share_of_atoms": 0.5, "formation_energy_eV_per_atom": -1.648, "structure_is_from": "the Materials Project"}, {"formula": "Sb2Te3", "space_group": "R-3m", "share_of_atoms": 0.5, "formation_energy_eV_per_atom": -0.128, "structure_is_from": "the Materials Project"}], "energy_above_that_mixture_meV_per_atom": 36}, "notes_on_the_results": {"notes": ["Through its 6 Te, Gd shares edges with 6 Gd and 3 Sb, and corners with 3 Sb. Through its 6 Te, Sb shares edges with 3 Gd and 6 Sb, and corners with 3 Gd.", "The strongest bonds, judged by their lengths, form layers, and the shortest contact between those is Te–Te at 3.91 Å.", "The formation energy is relative to ferromagnetic hcp Gd, rhombohedral Sb and trigonal Te.", "The magnetic order is undecided, since the lowest states are too close to rank with confidence.", "Its band edges weren't searched for again with spin–orbit coupling, so its gap with that may be too wide."]}, "run_times": {"relaxation_and_ground_state": ["r²SCAN+rVV10 single point, 9 runs (spin-polarised): from 5 s (5 atoms, 49 k-points, light settings) to 49 s (20 atoms, 32 k-points, light settings) on 4 vCPUs, summing to 2.5 min.", "r²SCAN+rVV10 relaxation, 2 runs (5 atoms, spin-polarised, 7 steps): 16 s (64 k-points) and 80 s (338 k-points) on 4 vCPUs (Intel Xeon).", "r²SCAN+rVV10 relaxation, 3 runs (spin-polarised): from 20 s (5 atoms, 512 k-points, 8 steps) to 3.2 min (20 atoms, 128 k-points, 7 steps) on 16 vCPUs, summing to 4.3 min.", "r²SCAN+rVV10 single point with band energies, 2 runs (20 atoms, 128 k-points, spin-polarised): 56 s (bands at 19 k-points) and 4.8 min (bands at 90 k-points) on 16 vCPUs.", "r²SCAN+rVV10 single point with band energies (20 atoms, 128 k-points, bands at 16 k-points, spin-polarised): 5 s on one H100 GPU.", "r²SCAN+rVV10 single point with band energies (20 atoms, 24 k-points, bands at 13 k-points, spin-polarised): 2.6 min on 4 vCPUs (Intel Xeon).", "r²SCAN+rVV10+SOC single point with band energies (20 atoms, 24 k-points, bands at 13 k-points): 8.0 min on 16 vCPUs (AMD EPYC).", "Together these used 5.3 vCPU-hours and 5 s of an H100."]}}